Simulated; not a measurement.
{"formula": "(Br3)(AsF6)", "space_group": "P-1", "property": "electric field gradients and quadrupole couplings", "method": {"name": "r²SCAN+rVV10", "program": "dft", "known_error": "In our tests on 74 crystals, 83 quadrupole couplings of various elements lay typically 10% from the measured ones, and within 25% four times in five, though small ones can be far off."}, "notes": ["The gradients are for atoms at rest. Vzz is the tensor's principal value of largest size. A coupling is the size of eQVzz/h, for the isotope's tabulated quadrupole moment Q (Stone, IAEA, INDC(NDS)-0833, 2021). A site's number counts its element's sites in the structure's order.", "The remaining notes are on the crystal's structure and ground state.", "In a crystal of molecules, the gap in r²SCAN+rVV10 was typically 35 to 45% narrower than by G₀W₀ in our tests."], "caution": "Some of these results are doubtful; see the notes after them.", "structure": {"cell": {"a": 5.293, "b": 7.598, "c": 9.639, "alpha": 91.17, "beta": 79.49, "gamma": 80.23}, "sites": [["As", "2i", 0.0526, 0.2313, 0.1993], ["Br", "2i", 0.293, 0.2311, 0.5465], ["Br", "2i", 0.3203, 0.1789, 0.7797], ["Br", "2i", 0.4088, 0.6305, 0.1717], ["F", "2i", 0.0312, 0.0287, 0.2787], ["F", "2i", 0.0872, 0.4353, 0.1213], ["F", "2i", 0.1788, 0.6568, 0.6645], ["F", "2i", 0.1799, 0.7993, 0.8979], ["F", "2i", 0.2966, 0.1209, 0.0653], ["F", "2i", 0.2992, 0.2614, 0.2941]], "relaxed_in": "r²SCAN+rVV10", "starting_structure": "a calculated one from the Materials Project"}, "values": {"sites": {"As": {"Vzz_1e21_V_per_m2": -2.5, "asymmetry": 0.84, "isotope": "75As", "quadrupole_coupling_size_MHz": 18.8, "highest_NQR_line_MHz": 10.4}, "Br1": {"Vzz_1e21_V_per_m2": 123, "asymmetry": 0.1, "Vzz_axis": "along its bonds to Br and F", "isotope": "79Br", "quadrupole_coupling_size_MHz": 918, "highest_NQR_line_MHz": 460}, "Br2": {"Vzz_1e21_V_per_m2": -95.5, "asymmetry": 0.31, "Vzz_axis": "at 90° to its shortest bond (to Br)", "isotope": "79Br", "quadrupole_coupling_size_MHz": 713, "highest_NQR_line_MHz": 362}, "Br3": {"Vzz_1e21_V_per_m2": 121, "asymmetry": 0.11, "Vzz_axis": "along its bonds to Br and F", "isotope": "79Br", "quadrupole_coupling_size_MHz": 906, "highest_NQR_line_MHz": 454}, "F1": {"Vzz_1e21_V_per_m2": 18.7, "asymmetry": 0.13}, "F2": {"Vzz_1e21_V_per_m2": 18.5, "asymmetry": 0.18}, "F3": {"Vzz_1e21_V_per_m2": 20.4, "asymmetry": 0.01}, "F4": {"Vzz_1e21_V_per_m2": 20.0, "asymmetry": 0.06}, "F5": {"Vzz_1e21_V_per_m2": 19.5, "asymmetry": 0.11}, "F6": {"Vzz_1e21_V_per_m2": 18.4, "asymmetry": 0.22}}}, "ground_state": {"method": "r²SCAN+rVV10", "program": "dft", "energy_above_hull_meV_per_atom": 0, "magnetic_order": "none"}, "notes_on_the_results": {"notes": ["By Löwdin's projections, Br1's p orbital along the axis of Vzz holds 0.93 electrons, and the two across it 1.96 each on average; Br2's p orbital along the axis of Vzz holds 1.99 electrons, and the two across it 1.24 each on average; Br3's p orbital along the axis of Vzz holds 0.95 electrons, and the two across it 1.95 each on average. These counts move charge from anions to cations, so they compare only between sites with like neighbours, and to about 0.03 electron. In our tests such counts followed large changes of a gradient, but not always those of about 10%.", "Where the asymmetry is near 1, Vzz's sign and axis say little."]}, "run_times": {"this_property": ["r²SCAN+rVV10 single point with electric field gradients (20 atoms, 112 k-points): 17 s on 16 vCPUs (AMD EPYC).", "r²SCAN+rVV10 single point (20 atoms, 112 k-points): 22 s on 16 vCPUs (AMD EPYC).", "Together these used 10 vCPU-minutes."]}}